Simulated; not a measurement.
{"formula": "GaAl3N4", "space_group": "Pm", "property": "point defect", "of": {"defect": "N vacancy", "site": ["N", "1a", 0.8761, 0, 0.3403]}, "method": {"name": "r²SCAN supercell at one k-point, searched from several starting structures in PBEsol, corrected for its size, and set against HSE06's band edges", "program": "VASP 6.6.1, with our DFT code for the band edges and the permittivity, and pydefect 0.10.1 for the correction", "known_error": "Seven anion vacancies' levels were 0.6 eV from measured ones on average; formation energies were 0.5 eV off for Schottky and Frenkel pairs, nearly all in halides, and a like calculation of neutral oxygen vacancies was 0.8 eV off."}, "notes": ["The remaining notes are on the crystal's structure and ground state.", "The gap in r²SCAN is typically 20 to 30% too narrow, by our tests."], "caution": "Some of these results are doubtful; see the notes after them.", "structure": {"cell": {"a": 5.038, "b": 3.125, "c": 5.411, "beta": 90.04}, "sites": [["Ga", "1a", 0, 0, 0], ["Al", "1a", 0.4985, 0, 0.3346], ["Al", "1b", 0.4988, 0.5, 0.8313], ["Al", "1b", 0.9992, 0.5, 0.4989], ["N", "1a", 0.3888, 0, 0.9999], ["N", "1a", 0.8761, 0, 0.3403], ["N", "1b", 0.3768, 0.5, 0.4991], ["N", "1b", 0.8741, 0.5, 0.8255]], "relaxed_in": "r²SCAN", "starting_structure": "a calculated one from the Materials Project"}, "values": {"host_band_gap_eV": 4.93, "stable_charges": [3, 2, 1, 0, -1], "further_charges_may_be_stable": true, "transition_levels": [{"charges": "+3/+2", "above_valence_band_eV": 0.66, "below_conduction_band_eV": 4.27}, {"charges": "+2/+1", "above_valence_band_eV": 0.82, "below_conduction_band_eV": 4.11}, {"charges": "+1/0", "above_valence_band_eV": 3.9, "below_conduction_band_eV": 1.03}, {"charges": "0/-1", "above_valence_band_eV": 4.47, "below_conduction_band_eV": 0.46}], "formation_energy_with_fermi_level_at_valence_band_top_eV": {"+3": -0.97, "+2": -0.31, "+1": 0.51, "0": 4.41, "-1": 8.88, "-2": 13.98, "-3": 19.68}, "formation_energy_with_fermi_level_in_mid_gap_eV": 2.97, "growth_for_these_energies": {"favours_the_defect": "most", "chemical_potentials_from_elements_at_0_K_eV": {"N": -1.31}, "in_equilibrium_with": ["elemental Ga", "solid AlN from the Materials Project"]}, "opposite_growth": {"chemical_potentials_from_elements_at_0_K_eV": {"N": -1.03}, "in_equilibrium_with": ["N₂ gas at 1000 K and 1 bar"], "adds_to_formation_energy_eV": 0.28}, "unpaired_electrons": {"+3": 0, "+2": 1, "+1": 0, "0": 1, "-1": 0}, "capture_of_a_carrier": {"charge_before": 0, "captures": "hole", "zero_phonon_line_eV": 3.9, "relaxation_energy_eV": 0.78, "mean_phonon_energy_meV": 63, "huang_rhys_factor": 12.5, "classical_barrier_to_nonradiative_capture_eV": 3.1, "emission_peak_if_radiative_eV": 3.12, "emission_width_at_300_K_eV": 0.57}}, "ground_state": {"method": "r²SCAN", "program": "our DFT code", "energy_above_hull_meV_per_atom": 4, "magnetic_order": "none"}, "notes_on_the_results": {"notes": ["Charges from +3 to −3 were calculated, in a supercell of 64 atoms whose images lie 9.7 Å apart. There, at one mean-value k-point, away from Γ, VASP relaxed 21 defect structures with PBEsol, and then, with r²SCAN, the best at each charge that the defect held. A relaxation stops, often at its first step in the second functional, once it is predicted to gain under 4 meV more in the first or 8 meV in the second, and that gain is counted. One that runs out of steps may have up to 50 meV left. The size correction (after Kumagai and Oba) uses a static permittivity of 8.1 to 9.4 by axis. Of three sites it is on the one that is lowest at a charge of +3, by 0.18 and 0.30 eV in PBEsol. Its other charges were started only there, and on another site its levels may differ. Of the four sites that N has, only three were calculated.", "Aligned by the mean electrostatic potential, HSE06's valence-band top lies 0.64 eV below r²SCAN's, and its conduction-band bottom 0.13 eV above r²SCAN's, whose gap is 4.16 eV with the supercell's settings. Unless it is said below, a deep level stays put while those edges move, so its depth changes by that edge's shift.", "At a charge of +3, its 3 nearest Al (at first 1.89 Å away) move about 0.5 Å outwards, and its nearest Ga (at first 1.94 Å away) moves about 0.4 Å outwards. At a charge of +2, with one unpaired electron and 30% of the atoms' spin on one Ga and one N, its 3 nearest Al (at first 1.89 Å away) move by 0.2 to 0.5 Å outwards, and its nearest Ga (at first 1.94 Å away) moves about 0.1 Å outwards. At a charge of +1, its 3 nearest Al (at first 1.89 Å away) move about 0.1 Å outwards, and its nearest Ga (at first 1.94 Å away) moves about 0.1 Å inwards. At a charge of 0, with one unpaired electron, its 3 nearest Al (at first 1.89 Å away) move by under 0.05 Å on average, and its nearest Ga (at first 1.94 Å away) moves about 0.1 Å inwards. At a charge of −1, its 3 nearest Al (at first 1.89 Å away) move about 0.1 Å inwards, and its nearest Ga (at first 1.94 Å away) moves about 0.1 Å inwards.", "These energies put the crystal 4 meV per atom above its competing phases of other formulas, which is within the functional's error, so it is taken as level with them, which narrows the chemical potentials' range or fixes them.", "At a charge of 0 the defect can capture a hole from the valence-band top, which frees 3.90 eV. The atoms then move, by 1.9 amu^½ Å in mass-weighted distance, and give 0.78 eV to phonons, so the emission peaks at 3.12 eV. Of that relaxation, 0.23 eV is the correction for the cell's size, mostly for the ions' polarisation beyond it. The motion and its forces are only those within the cell. By the forces that set off that motion, the phonons' mean energy is 63 meV, and so the Huang–Rhys factor is 12. That makes the band 0.52 eV wide at half its height in the cold, and 0.57 eV at 300 K. The two states' parabolas cross 3.1 eV up, which is the classical barrier to capture without light. Any error in HSE06's gap passes into these energies. Stiff modes rule the phonons' mean energy, so the Huang–Rhys factor is a lower bound. In our tests in GaN, this method's emission peaks were 0.15 to 0.9 eV too low.", "A separate search, for the crystal's neutral vacancies, which our DFT code relaxed from a learned potential's guesses, found this defect lower, with a formation energy at the valence-band top of 3.90 eV at a charge of 0, though perhaps on another site. So a stable charge or a level may be missing or wrong here.", "N₂ is taken as no richer than at 1000 K and 1 bar, and all else is at 0 K. With the Fermi level less than 0.32 eV above the valence-band top its energy is below zero, so it would form until it had pushed the Fermi level back.", "The size correction reaches 2.2 eV, so the energy at a charge of +3 and −3 is less sure. The charge +2 is stable by only 0.08 eV, which is within this method's error, so it may not be stable at all. HSE06 often makes so wide a gap too narrow, by a few tenths of an eV or, in the widest, by over 2 eV, so levels may lie further from one edge or both than is given, and one just inside the true gap may be missed. The edges' error also passes into the formation energies of charged states, and of those with a shallow or localised carrier.", "Another form of this crystal is 3 meV per atom lower, so this one may be unstable to a distortion that this supercell can't hold."]}, "run_times": {"this_property": ["Our DFT code, r²SCAN single point (8 atoms, 108 k-points): 5 s on 4 vCPUs (AMD EPYC 9R45).", "Our DFT code, HSE06 single point with band energies (8 atoms, 72 k-points, bands at 2 k-points): 32 s on 16 vCPUs (Intel Xeon).", "Our DFT code, r²SCAN single point with band energies (8 atoms, 216 k-points, bands at 4 k-points): 9 s on 4 vCPUs (Intel Xeon Platinum 8375C).", "Our DFT code, r²SCAN DFPT Γ-point phonons, permittivity and Born charges with their ground state (8 atoms, 108 k-points, further k-points of its own for the field's response): 11 s on 16 vCPUs (Intel Xeon).", "pydefect, finite-size charge corrections, 26 runs: 2 to 3 s each on 4 vCPUs, summing to 53 s.", "Its runs, timed or not, include those on the perfect crystal, and any on an element, but not those behind its hull of competing phases."]}}